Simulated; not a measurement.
{"material": "amorphous La₅₂Nb₄₈ oxide", "family": "optical oxide films and glasses", "design": {"base": "La", "second": "Nb", "second_percent": 48, "third": null, "third_percent": 0, "fourth": null, "fourth_percent": 0}, "nominal_atomic_percent": {"La": 17.45, "Nb": 16.11, "O": 66.44}, "method": "One cell of this glass, which learned potentials quenched from the melt and DFT then relaxed. One cell's values scatter about the glass's. Springs kept the hot anions from pairing. So fast a quench leaves more disorder than a real glass has, and the composition may really crystallise or unmix. VASP then calculated the cells in r²SCAN+rVV10 at one k-point, without spin. A cell counts as relaxed if no force is over 0.15 eV/Å. A learned potential proposes how the ions follow a strain or a field, and directions in which it slides are pinned. That can leave one cell's modulus a fifth too high. The moduli are Voigt's averages, an upper bound. Neighbours are counted within 1.32 times the cation's usual distance to its three nearest anions, and their means are over the cations. The mean bond length averages each kind of bond's median. The formation energy is from the elements' crystals and molecules, whose runs had their own cutoff and k-meshes, with no correction. The electrons' responses are plain r²SCAN's. The spectrum is of independent electrons on a finer mesh, with the empty bands raised by HSE06's shift. Tauc's line is fitted where α is 30,000 to 200,000 per cm, and no gap is given where it ends well below the cells' lowest transitions. The index is at 633 nm, from ε∞ in a finite field, with that spectrum's dispersion.", "check_against_measurements": {"summary": "Against measurements on dense films and bulk glasses of oxides and oxynitrides, this method's mean error, and its root-mean-square error in a change, were: density 1% low and 5% (45 cases); Young's modulus 18% low and 21% (29 cases); index 1% high and 3% (34 cases); dielectric constant κ 3% low and 37% (76 cases); Tauc gap 13% low and 23% (31 cases, and 1 with no value). Over amorphous materials of all sorts, they were 1% high and 2% for 50 bond lengths, and 1% high and 13% for 53 coordination numbers. No formation energy or thermal conductivity was compared.", "properties": {"density": {"bar": "met", "least_change_taken_as_resolved": "12%"}, "Young's modulus": {"bar": "missed, with an error in a change of 21% (23% among films), against a bar of 11% and 64% for predicting no change", "least_change_taken_as_resolved": "26%"}, "refractive index": {"bar": "missed, with an error in a change of 4.1% among films, against a bar of 3.5% and 19% for predicting no change", "least_change_taken_as_resolved": "7%"}, "dielectric constant κ": {"bar": "missed, with an error in a change of 37% (45% among films), against a bar of 15% and 90% for predicting no change", "least_change_taken_as_resolved": "57%"}, "Tauc gap": {"bar": "missed, with an error in a change of 23%, against a bar of 9% and 39% for predicting no change", "least_change_taken_as_resolved": "26%"}, "mean bond length": {"bar": "missed, with an error in a change of 2.7% among films, against a bar of 2% and 22% for predicting no change", "least_change_taken_as_resolved": "4%"}, "mean coordination number": {"bar": "missed, with an error in a change of 13% (15% among films), against a bar of 10% and 69% for predicting no change", "least_change_taken_as_resolved": "17%"}}}, "known_limit": "In the comparison with measurements, five of nine films with much La or Zr had a calculated κ of 1.6 to 1.8 times the measured one, though two of LaLuO₃ had a third too little. So a rise in κ that comes from adding either may not be real.", "atoms_in_the_cell": {"La": 17, "Nb": 17, "O": 68}, "density_g_per_cm3": 5.167, "youngs_modulus_gpa": 61.307, "mean_coordination": 6.294, "mean_bond_length_angstrom": 2.264, "formation_energy_ev_per_atom": -3.321, "static_dielectric_constant": 19.533, "refractive_index": 2.032, "tauc_gap_ev": 4.555, "bulk_modulus_gpa": 63.309, "shear_modulus_gpa": 22.9, "electronic_dielectric_constant": 3.973, "hse06_gap_between_levels_at_gamma_ev": 4.238, "failures": [], "structure_from_the_learned_potential": {"cubic_cell_side_angstrom": 11.846, "positions_angstrom": {"La": [[6.537, 2.813, 0.137], [3.727, 3.219, 2.433], [11.13, 8.803, 0.484], [9.61, 2.295, 6.235], [0.947, 0.918, 4.437], [0.01, 11.589, 8.168], [7.856, 5.263, 9.134], [9.383, 1.608, 2.531], [3.375, 1.468, 10.529], [10.067, 10.456, 4.622], [6.069, 9.25, 6.122], [4.019, 11.294, 1.756], [5.17, 4.768, 6.215], [10.04, 5.254, 3.922], [6.005, 7.171, 0.939], [0.411, 4.275, 0.227], [3.912, 0.151, 7.348]], "Nb": [[1.411, 3.685, 8.013], [7.697, 10.664, 1.41], [10.538, 2.922, 9.496], [6.675, 2.15, 8.241], [4.109, 5.347, 9.939], [6.025, 1.364, 4.828], [5.216, 9.519, 9.902], [9.045, 5.459, 0.541], [2.375, 6.957, 0.833], [2.568, 9.824, 5.154], [2.215, 10.046, 10.57], [6.829, 4.7, 3.116], [1.771, 4.723, 5.064], [0.641, 0.854, 0.854], [9.843, 8.053, 6.865], [0.365, 7.855, 3.905], [4.246, 7.287, 4.051]], "O": [[11.244, 2.22, 1.253], [0.473, 9.682, 10.217], [9.128, 6.924, 8.101], [11.531, 11.132, 0.666], [2.572, 8.872, 0.212], [0.83, 6.714, 11.702], [7.422, 2.822, 9.82], [8.37, 10.989, 3.101], [10.835, 7.214, 5.491], [1.936, 1.194, 2.198], [6.251, 8.234, 10.699], [11.789, 2.31, 7.867], [3.429, 5.43, 4.31], [5.383, 5.788, 8.683], [1.235, 2.067, 11.305], [0.418, 4.43, 6.43], [7.884, 1.1, 7.427], [7.63, 0.617, 0.853], [2.29, 11.531, 0.025], [10.788, 9.488, 7.474], [2.353, 5.075, 1.342], [8.077, 6.179, 2.054], [2.853, 4.447, 6.664], [2.495, 5.045, 9.146], [1.179, 7.871, 2.213], [1.905, 3.134, 4.196], [4.926, 1.104, 3.349], [11.078, 0.162, 3.284], [8.473, 8.884, 5.911], [6.058, 9.775, 1.558], [7.891, 4.896, 4.674], [5.515, 4.498, 1.593], [10.646, 8.407, 3.066], [0.536, 9.545, 4.823], [6.91, 3.889, 7.443], [0.604, 5.867, 4.008], [2.344, 11.458, 9.163], [1.821, 11.407, 6.229], [2.563, 2.287, 8.223], [5.113, 7.097, 5.788], [5.236, 2.133, 6.428], [4.685, 10.884, 11.024], [10.421, 3.039, 4.222], [8.015, 3.593, 2.021], [3.478, 8.902, 9.522], [2.679, 11.03, 3.763], [3.747, 9.767, 6.594], [4.597, 3.708, 10.568], [3.902, 7.394, 2.13], [9.64, 6.905, 11.526], [4.479, 9.163, 4.201], [3.957, 6.535, 11.416], [9.503, 3.703, 8.195], [5.621, 3.531, 4.103], [2.346, 7.857, 4.741], [7.846, 1.61, 4.534], [5.24, 1.188, 9.01], [7.32, 5.238, 11.44], [9.83, 3.99, 11.028], [0.306, 4.038, 9.631], [10.817, 0.315, 6.096], [5.905, 6.442, 3.4], [4.478, 1.703, 0.748], [5.882, 10.148, 8.296], [8.894, 9.608, 0.541], [10.572, 5.073, 1.667], [10.404, 1.116, 9.672], [5.779, 11.533, 5.578]]}}, "structure_relaxed_by_dft": {"cubic_cell_side_angstrom": 11.735, "positions_angstrom": {"La": [[6.54, 2.762, 0.166], [3.66, 3.212, 2.393], [11.048, 8.739, 0.46], [9.643, 2.468, 6.031], [0.892, 0.782, 4.201], [0.194, 11.67, 8.072], [7.438, 5.917, 9.129], [9.422, 1.802, 2.337], [3.441, 1.563, 10.267], [9.873, 10.405, 4.809], [6.206, 9.245, 5.696], [4.047, 11.206, 1.614], [4.89, 4.652, 6.313], [9.929, 5.436, 3.796], [5.913, 7.051, 0.921], [0.396, 4.315, 11.719], [4.091, 0.194, 7.193]], "Nb": [[1.039, 3.583, 8.023], [7.573, 10.382, 1.821], [9.967, 2.728, 9.555], [6.965, 2.257, 8.31], [3.861, 5.29, 9.875], [6.02, 1.471, 4.686], [5.276, 9.218, 9.586], [8.968, 5.415, 0.514], [2.324, 6.956, 0.872], [2.643, 9.802, 5.045], [2.362, 9.899, 10.366], [6.765, 4.714, 3.134], [1.597, 4.587, 5.079], [0.8, 0.892, 0.627], [9.989, 7.974, 7.013], [0.379, 7.847, 3.954], [4.161, 7.158, 4.092]], "O": [[11.408, 2.274, 1.236], [0.6, 9.585, 10.096], [9.355, 6.855, 8.315], [11.577, 11.055, 0.678], [2.722, 8.857, 0.237], [0.823, 6.783, 11.523], [7.882, 2.161, 9.986], [7.766, 10.19, 3.673], [11.022, 7.16, 5.661], [2.036, 1.187, 2.032], [6.354, 7.846, 10.307], [11.287, 2.255, 7.9], [3.327, 5.334, 4.415], [4.868, 5.965, 8.509], [1.319, 2.134, 10.965], [0.134, 4.171, 6.319], [7.757, 1.248, 7.025], [7.499, 0.461, 1.35], [2.43, 11.49, 11.591], [10.754, 9.599, 7.407], [2.295, 5.049, 1.245], [8.005, 6.184, 2.029], [2.509, 4.557, 6.808], [2.176, 4.6, 9.46], [1.144, 7.903, 2.199], [1.932, 2.987, 4.26], [4.919, 1.156, 3.215], [10.626, 0.081, 3.274], [8.516, 8.542, 6.054], [5.959, 9.527, 1.436], [7.889, 4.778, 4.666], [5.47, 4.464, 1.573], [10.462, 8.153, 3.22], [0.547, 9.599, 4.73], [6.499, 4.042, 7.876], [0.643, 5.819, 3.976], [2.523, 11.301, 8.979], [1.978, 11.422, 6.042], [2.162, 2.127, 8.039], [5.16, 7.014, 5.711], [5.113, 2.214, 6.232], [4.802, 10.583, 10.711], [10.419, 3.195, 3.99], [7.97, 3.677, 1.949], [3.494, 8.663, 9.296], [2.675, 10.883, 3.539], [3.869, 9.717, 6.435], [4.744, 3.777, 10.388], [3.841, 7.181, 2.168], [9.462, 6.864, 11.302], [4.441, 9.052, 4.043], [3.887, 6.512, 11.306], [8.936, 3.445, 8.12], [5.536, 3.566, 4.073], [2.341, 7.822, 4.798], [7.841, 1.646, 4.296], [5.414, 1.348, 8.898], [7.224, 5.167, 11.256], [9.643, 3.789, 11.215], [11.476, 4.087, 9.443], [10.883, 0.44, 5.984], [5.899, 6.429, 3.361], [4.497, 1.724, 0.608], [5.993, 9.896, 8.04], [8.896, 9.499, 0.938], [10.554, 5.221, 1.579], [10.448, 1.01, 9.914], [5.74, 11.513, 5.434]]}}, "run_times": ["melt and quench on the learned potential PET-MAD-S 1.6 (with VASP's single points, to correct its pressure), 3 runs (101 atoms): 6,764 to 7,270 s each on 4 vCPUs (AMD EPYC).", "r²SCAN+rVV10 relaxation in VASP, 6 runs (101 to 102 atoms): 651 to 4,820 s each on 16 vCPUs (AMD EPYC).", "r²SCAN response to a field in VASP, 4 runs (101 to 102 atoms): 2,461 to 6,335 s each on 16 vCPUs (AMD EPYC, Intel Xeon).", "r²SCAN response to a field in VASP (again, by damped steps, as the Born charges had missed their sum rule) (101 atoms): 6,390 s on 16 vCPUs (AMD EPYC).", "r²SCAN+rVV10 force constants in VASP, 4 runs (101 to 102 atoms): 870 to 1,721 s each on 16 vCPUs (AMD EPYC, Intel Xeon).", "r²SCAN+rVV10 elastic constants in VASP, 6 runs (101 to 102 atoms): 1,267 to 2,349 s each on 16 vCPUs (AMD EPYC, Intel Xeon).", "HSE06 levels in VASP, 4 runs (101 to 102 atoms): 354 to 851 s each on 16 vCPUs (AMD EPYC, Intel Xeon).", "r²SCAN optical spectrum in VASP, 4 runs (101 to 102 atoms): 1,169 to 1,875 s each on 16 vCPUs (AMD EPYC, Intel Xeon).", "melt and quench on the learned potential PET-MAD-S 1.6, 3 runs (101 to 102 atoms): 4,887 to 5,079 s each on 4 vCPUs (Intel Xeon)."]}